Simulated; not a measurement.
{"formula": "Li3PrSb2", "space_group": "P-3m1", "property": "electron–phonon coupling and superconductivity", "method": {"name": "An attempt at harmonic phonons and their coupling to the electrons by linear response in r²SCAN, without spin–orbit coupling, and then at the isotropic Eliashberg equations, with an assumed μ* of 0.13, the conventional value (arXiv:cond-mat/9604124), which we take at the phonons' root mean square energy", "program": "our DFT code"}, "notes": ["Our DFT code relaxed the crystal again in r²SCAN, where its volume is the same. Linear response gave its harmonic phonons and their coupling to the electrons, on a mesh that stands for a supercell 14 Å wide. The electrons' smearing of 0.4 eV, with which the phonons were calculated, can hide a weak charge-density wave. For the sums over the Fermi surface, the phonons and their coupling were interpolated onto a much denser mesh.", "The 4f moments of Pr, which would break the pairs and could remove any transition, are left out.", "The remaining notes are on the crystal's structure and ground state.", "Pr is calculated as trivalent, with its 4f electrons held in the core, so their moment and levels are left out. Its PAW file is pslibrary's, regenerated with an added f projector that was set by agreement with VASP.", "The ground state's values with spin–orbit coupling are our DFT code's without it, plus the changes that VASP finds in r²SCAN, since our DFT code can't add it with our PAW files that hold 4f electrons in the core."], "caution": "Some of these results are doubtful; see the notes after them.", "values": {"electron_phonon_coupling_lambda": null, "superconducting_temperature_without_4f_moments_K": null}, "structure": {"cell": {"a": 4.608, "c": 7.397}, "sites": [["Li", "1a", 0, 0, 0], ["Li", "2d", "1/3", "2/3", 0.1442], ["Pr", "1b", 0, 0, 0.5], ["Sb", "2d", "1/3", "2/3", 0.7574]], "relaxed_in": "r²SCAN", "starting_structure": "a calculated one from the Materials Project"}, "ground_state": {"method": "r²SCAN", "program": "our DFT code", "energy_above_hull_meV_per_atom": 0, "magnetic_order_without_4f_moments": "none"}, "notes_on_the_results": {"notes": ["No value is given. It is a semimetal or a poor metal, with a plasma energy of 0.2 eV in r²SCAN, whose few carriers depend too much on the functional and the mesh.", "The run's numbers follow all the same. They may be far off.", "Coupling: λ = 0.03, with 0.01 states per eV per atom at r²SCAN's Fermi level. The phonons that couple have a logarithmic mean of 13.9 meV and a root mean square of 18.6 meV, so λ⟨ω²⟩ = 9 meV². That product goes inversely as the mass of the atoms that move, so it weighs light atoms most, and compares the strength of scattering only between crystals of like masses. The highest phonon is 48.5 meV.", "Phonons under 14.5 meV give half of λ. By wavevector, under 1% of the zone gives half. The three lowest of the 18 branches give 26%. By the atoms that move, Li gives 0.01, Pr gives 0.01 and Sb gives 0.01.", "Transition: the isotropic Eliashberg equations give none down to 0.1 K with an assumed repulsion of μ* = 0.13, or even 0.10.", "The coupling makes the electrons 1 + λ = 1.03 times as heavy, and with that their heat capacity over the temperature is γ = 0.16 mJ/(mol K²) per formula unit. The bands alone give a plasma energy of E = 0.2 eV and a Fermi speed of v = 0.19 × 10⁶ m/s, in the mean over directions. With no isotropic transition, no gap, penetration depth or coherence length is given.", "With an eighth of the points on the mesh for the Fermi surface, λ comes out 5% lower. The density of states on the mesh for the Fermi surface is 16% above the converged one, so λ is probably about as much too high. The figure that is given for the states at the Fermi level is the converged one, and not the mesh's. The phonons' own mesh wasn't refined. At q = (0.5, 0, 0) and q = (0.5, 0, 0.5) in the reciprocal axes of the cell that is given, where a distortion would double the primitive cell, the phonons are merely interpolated, so an instability there could be missed.", "The remaining notes are on the crystal's structure and ground state.", "The ground state's bands, in r²SCAN, touch or overlap only slightly, and that functional can close a real gap."], "on_the_method": {"known_error": "In our tests on 39 superconductors it gave 0.3 to 5.5 times the measured transition temperature, and typically 1.3 times, on 20 its λ was typically 1.5 times the value inferred from experiment, and a few metals that hardly superconduct, or don't, got transitions of up to 12 K, but no crystal in those tests has 4f moments. Those runs had passed the checks that this one failed."}}, "run_times": {"this_property": ["Our DFT code, r²SCAN single point, 2 runs (6 atoms): 5 s (75 k-points) and 7 s (847 k-points) on 4 vCPUs (Intel Xeon).", "Our DFT code, r²SCAN relaxation (6 atoms, 320 k-points, 2 steps): 8 s on 4 vCPUs (Intel Xeon).", "Our DFT code, r²SCAN DFPT electron–phonon coupling with its ground state, Boltzmann resistivity and Eliashberg equations (6 atoms, 144 k-points, 18-point q-mesh, 3,888-point fine k- and q-mesh): 44 min on 32 vCPUs (Intel Xeon).", "Together these used 24 vCPU-hours."]}}